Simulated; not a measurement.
{"formula": "Ni3Cu2Si2", "space_group": "R-3m", "property": "orbital make-up of the electronic states", "method": {"name": "r²SCAN, with Löwdin's projections of the states", "program": "our DFT code", "known_error": "In our tests on 61 crystals, our DFT code and VASP agreed within 0.05 eV on a centre and 1 point on a share nine times in ten, but another choice of orbitals often changes a share by 10 to 60% of itself, and typically moves a centre by 0.1 eV, or by 0.3 for an early metal's d and 0.7 for a metal's p."}, "notes": ["Our DFT code projects the states on free atoms' orbitals, made orthogonal by Löwdin's method, and our own script averages over energy, so counts and shares are approximate.", "A shell's centre is the mean energy of the middle 80% of its filled states, over all its element's atoms, and its marks are the means around their 10% and 90% points. Its count includes its share of the bonds, so a formally empty shell has one too.", "Energies are from the Fermi level, and states are counted down to −12 eV, or −17 for Si 3p. A shell may have gaps between its marks, so its centre is a mean and needn't be a level. Weight in a distant band can pull a mark far out, and the centre too.", "Densities of states are of both spins, and are converged to about 5%, except beside narrow peaks and in dips. Those at the Fermi level are averaged over about 0.1 eV, so beside a steep edge they take in its tail.", "The rest of the states lies in shells that aren't named, such as most elements' outer s, or in no orbital, as between the atoms. Most metals' empty p shells aren't projected on, so their neighbours' counts and shares take in part of that weight."], "structure": {"cell": {"a": 3.864, "c": 18.502}, "sites": [["Ni", "3a", 0, 0, 0], ["Ni", "6c", 0, 0, 0.2708], ["Cu", "6c", 0, 0, 0.1338], ["Si", "6c", 0, 0, 0.4012]], "relaxed_in": "r²SCAN", "starting_structure": "a calculated one from the Alexandria database"}, "values": {"filled_shells": {"Ni 3d": {"electrons_per_atom": 8.9, "centre_eV": -2.39, "lower_mark_eV": -4.6, "upper_mark_eV": -1.0}, "Cu 3d": {"electrons_per_atom": 9.7, "centre_eV": -3.09, "lower_mark_eV": -4.5, "upper_mark_eV": -1.7}, "Si 3p": {"electrons_per_atom": 3.2, "centre_eV": -4.6, "lower_mark_eV": -7.4, "upper_mark_eV": -1.0}}, "states_at_the_fermi_level_per_eV_per_atom": 0.34, "mean_states_per_eV_per_atom_in_ranges_from_the_fermi_level": {"−1.5 to 0 eV": 0.94, "−0.3 to 0 eV": 0.39, "0 to 0.3 eV": 0.34, "0 to 1.5 eV": 0.26}, "shares_at_the_fermi_level_percent": {"Ni 3d": 45, "Si 3p": 27, "Cu 3d": 11, "the rest": 17}, "states_at_the_fermi_level_per_eV_per_atom_of_its_element": {"Ni 3d": 0.36, "Cu 3d": 0.13, "Si 3p": 0.32}}, "ground_state": {"method": "r²SCAN", "program": "our DFT code", "energy_above_hull_meV_per_atom": 67, "magnetic_order": "none"}, "notes_on_the_results": {"notes": ["Within 1.5 eV of the Fermi level the density of states, per eV and atom and averaged over about 0.1 eV, is highest (2.26) at −1.40 eV. Within 1.5 eV of the Fermi level it is lowest (0.22) at +1.05 eV."]}, "run_times": {"this_property": ["Our DFT code, r²SCAN single point with density of states (7 atoms, 11×11×11 k-mesh, 20×20×20 k-mesh for the density of states): 17 s on 16 vCPUs (AMD EPYC)."]}}